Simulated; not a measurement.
{"formula": "C10H22Cl4Cu2N2", "space_group": "P2_1/c", "property": "refractive index and optical absorption", "method": {"name": "r²SCAN+rVV10 by independent particles, moved to HSE06's gap, without excitons, local fields, phonons or spin–orbit coupling", "program": "dft", "known_error": "In our tests on 54 crystals with direct gaps over 1.2 eV, it missed the refractive index measured below the gap by 3% on average, while Abbe numbers were about a quarter too high, and absorption near the edge was often only half the measured."}, "notes": ["Local fields would lower the index and the absorption most for light polarised perpendicular to its chains.", "The onsets rest on HSE06's gap, which is too narrow in such halides, and leave out excitons, which lower a real edge and so take back part of that error. In our tests on five, that gap lay from 1.5 eV under the measured edge of absorption to 0.3 above it.", "The remaining notes are on the crystal's structure and ground state.", "r²SCAN binds monovalent Cu in halides too weakly against divalent Cu and the metal, by 0.3 to 0.5 eV for each Cu atom in our tests against measurement. So it makes the real CuCl, CuBr and CuI unstable, and halides with less Cu too stable.", "r²SCAN+rVV10 puts Cu's and Ag's filled d levels too high, so such a compound's gap is typically 0.6 to 1.1 eV too narrow, and can close."], "values": {"refractive_index_at_long_wavelengths": 1.68, "electronic_permittivity": 2.84, "refractive_index_at_589_nm": 1.71, "refractive_index_at_589_nm_by_polarisation": {"at 20° from a": 1.69, "along b": 1.69, "at 11° from c": 1.73}, "birefringence_at_long_wavelengths": 0.037, "birefringence_at_589_nm": 0.04, "abbe_number": 47, "onset_of_direct_absorption_at_1_per_μm_eV": 4.65, "onset_above_band_gap_eV": 0.13, "onset_of_direct_absorption_at_10_per_μm_eV": 5.72, "direct_absorption_at_589_nm_per_μm": 0, "efficiency_of_an_ideal_solar_cell_0.5_μm_thick_by_direct_absorption_percent": 0.0}, "structure": {"cell": {"a": 8.453, "b": 15.594, "c": 5.835, "beta": 99.29}, "sites": [["N", "4e", 0.1655, 0.1334, 0.2425], ["H", "4e", 0.0245, 0.024, 0.254], ["H", "4e", 0.093, 0.1591, 0.0999], ["H", "4e", 0.1256, 0.1564, 0.3899], ["H", "4e", 0.1682, 0.0175, 0.0641], ["H", "4e", 0.2394, 0.0131, 0.5956], ["H", "4e", 0.249, 0.573, 0.9037], ["H", "4e", 0.3328, 0.2324, 0.2552], ["H", "4e", 0.3619, 0.146, 0.0688], ["H", "4e", 0.4219, 0.1394, 0.6011], ["H", "4e", 0.4322, 0.6446, 0.0819], ["H", "4e", 0.4648, 0.0045, 0.2361], ["Cu", "4e", 0.1879, 0.7334, 0.7388], ["C", "4e", 0.1481, 0.0382, 0.2359], ["C", "4e", 0.2668, 0.504, 0.9239], ["C", "4e", 0.3331, 0.1628, 0.2392], ["C", "4e", 0.4389, 0.0226, 0.4089], ["C", "4e", 0.4486, 0.1202, 0.4304], ["Cl", "4e", 0.0473, 0.168, 0.7154], ["Cl", "4e", 0.2851, 0.6588, 0.4607]], "relaxed_in": "r²SCAN+rVV10", "starting_structure": "a measured one from the Crystallography Open Database"}, "ground_state": {"method": "r²SCAN+rVV10", "program": "dft", "energy_above_hull_meV_per_atom": 69, "magnetic_order": "none"}, "notes_on_the_results": {"notes": ["Every transition is moved up by 1.42 eV, which makes the least direct gap 4.54 eV, as in HSE06. That is also its band gap, to within 0.02 eV.", "The transition across r²SCAN+rVV10's least direct gap, at Γ, is weak: its Kane energy 2|p|²/m is 0.08 eV, as a mean over polarisations. That is summed over the 2 transitions within about 0.03 eV of the lowest. The first transition at that point whose mean Kane energy is 1 eV or more lies 1.72 eV higher.", "Some polarisation reaches 1 per μm at 4.56 eV, and at 5.04 eV all of them do, a spread of 0.48 eV. The first polarisation lies at 28° from a and the last at 3° from c, 55° apart.", "Up to 12 eV, the mean ε₂, smoothed by 0.1 eV, has peaks of 0.74 at 5.8 eV, 1.0 at 6.5 eV and 3.4 at 11.0 eV."]}, "run_times": {"this_property": ["HSE06 single point with band energies (80 atoms, 8 k-points, bands at 4 k-points): 34 s on 32 vCPUs (AMD EPYC).", "r²SCAN+rVV10 single point with independent-particle optics (80 atoms, 24 k-points, 12-point k-mesh for the optics, 325 bands, k·p interpolation between the k-points): 62 s on 16 vCPUs (AMD EPYC).", "r²SCAN+rVV10 single point with independent-particle optics (80 atoms, 24 k-points, 1 k-point for the optics, 110 empty bands): 47 s on 16 vCPUs (AMD EPYC).", "Together these used 47 vCPU-minutes."]}}